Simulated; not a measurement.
{"formula": "AlSiPS", "space_group": "P3m1", "property": "band gap under pressure", "method": {"name": "r²SCAN+rVV10, from cells of slightly less and more volume with the shape and atoms relaxed, at 0 K", "program": "dft", "known_error": "In our tests of r²SCAN on nine mostly stiff crystals without moments, the gap's dE/d ln V was on average 1.0 eV from the measured one and its dE/dP 7 meV per GPa, though a soft crystal's error per GPa can be many times that."}, "notes": ["Its molecules, chains or layers are only weakly bound to one another, so the modulus, and any slope per GPa, is rough.", "The remaining notes are on the crystal's structure and ground state.", "The gap in r²SCAN+rVV10 is typically 20 to 30% too narrow, by our tests."], "values": {"gap_slope_with_pressure_meV_per_GPa": -286, "gap_slope_with_log_volume_eV": 7.38, "least_direct_gap_slope_with_log_volume_eV": 2.42, "hydrostatic_bulk_modulus_GPa": 25.8}, "structure": {"cell": {"a": 3.554, "c": 7.82}, "sites": [["Al", "1a", 0, 0, 0], ["Si", "1a", 0, 0, 0.3121], ["P", "1b", "1/3", "2/3", 0.4399], ["S", "1c", "2/3", "1/3", 0.8691]], "relaxed_in": "r²SCAN+rVV10", "starting_structure": "a calculated one from the Alexandria database"}, "ground_state": {"method": "r²SCAN+rVV10", "program": "dft", "energy_above_hull_meV_per_atom": 110, "band_gap_eV": 1.25, "magnetic_order": "none"}, "notes_on_the_results": {"notes": ["With 2% less and more volume (steps of 0.02 in ln V), and the shape and atoms relaxed, the pressure changes by +0.58 and −0.45 GPa, which is a bulk modulus of 25.8 GPa. Each 1% of volume changes a by 0.09% and c by 0.82%.", "The r²SCAN+rVV10 gap changes by −154 meV when squeezed and by +141 meV when stretched, so dE/d ln V is 7.38 eV and dE/dP is −285.9 meV per GPa.", "The least direct gap changes by −51 meV when squeezed and by +46 meV when stretched, so its dE/d ln V is 2.42 eV and its dE/dP is −93.7 meV per GPa."]}, "run_times": {"this_property": ["r²SCAN+rVV10 relaxation in a fixed cell, 5 runs (4 atoms, 540 k-points): from 12 s (1 step) to 43 s (6 steps) on 4 vCPUs (Intel Xeon), summing to 2.0 min.", "r²SCAN+rVV10 single point with band energies, 3 runs (4 atoms, 144 k-points, bands at 54 k-points): 9 to 12 s each on 4 vCPUs (Intel Xeon), summing to 30 s.", "Together these used 10 vCPU-minutes."]}}